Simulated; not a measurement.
{"formula": "Ba3CaGe2O6", "space_group": "P-3m1", "property": "Seebeck coefficient against doping and temperature", "of": {"carriers": "holes"}, "method": {"name": "Boltzmann equation at a constant relaxation time, on HSE06's bands with spin–orbit coupling, as our own script fitted them to its levels and r²SCAN's", "program": "The DFT code and BoltzTraP2 26.3.1", "known_error": "In our only tests with gaps over 1 eV in r²SCAN, on three oxides and TiCoSb, whose gaps reach 2.2 eV, it fell short of all 14 measured coefficients, typically by a third."}, "notes": ["BoltzTraP2 interpolated the bands from 139 k-points that symmetry leaves distinct, and misses further points near the edges by about 2 meV.", "Each mass is that of one parabolic band with as many holes and the same conductivity or Seebeck coefficient.", "The values without an axis are for grains of all orientations side by side.", "While one sign of carrier conducts, the coefficient depends on how the relaxation time changes with energy, and not on its length. The second set of values has scattering in proportion to the density of states, which in doped crystals missed measurements by more, nearly always falling short, and sometimes had the wrong sign.", "The highest power factor is sought among the dopings of 10¹⁷ to 10²¹ per cm³ that give the coefficient the carriers' own sign, and leave the Fermi level within 0.5 eV of the gap.", "Doping only moves the Fermi level in the static crystal's bands, which is crude at 10²¹ per cm³. Phonon drag and polarons are left out, and whether the crystal can be so doped or so heated isn't calculated.", "The remaining notes are on the crystal's structure and ground state.", "The gap in r²SCAN is typically 20 to 30% too narrow, by our tests."], "values": {"net_doping_per_cm3": [1e+18, 1e+19, 1e+20, 1e+21], "seebeck_coefficient_microvolt_per_K": {"300 K": [494, 298, 126, 34], "600 K": [590, 393, 205, 67], "900 K": [650, 452, 259, 100]}, "seebeck_coefficient_with_scattering_by_density_of_states_microvolt_per_K": {"300 K": [436, 242, 80, -7], "600 K": [526, 329, 143, 3], "900 K": [580, 382, 189, 26]}, "seebeck_coefficient_by_axis_microvolt_per_K": {"a": {"300 K": [493, 298, 126, 36], "600 K": [590, 393, 205, 71], "900 K": [650, 452, 260, 100]}, "c": {"300 K": [495, 300, 130, 26], "600 K": [593, 396, 207, 49], "900 K": [650, 452, 259, 98]}}, "conductivity_over_relaxation_time_1e18_per_ohm_m_s": {"300 K": [0.028, 0.28, 2.6, 17], "600 K": [0.024, 0.24, 2.2, 15], "900 K": [0.02, 0.19, 1.9, 13]}, "conductivity_over_relaxation_time_by_axis_1e18_per_ohm_m_s": {"a": {"300 K": [0.034, 0.34, 3.2, 20], "600 K": [0.029, 0.29, 2.8, 19], "900 K": [0.024, 0.24, 2.3, 16]}, "c": {"300 K": [0.014, 0.14, 1.3, 9.8], "600 K": [0.013, 0.13, 1.2, 7.9], "900 K": [0.01, 0.1, 1.0, 6.8]}}, "fermi_level_below_the_valence_band_top_eV": {"300 K": [-0.08, -0.02, 0.06, 0.27], "600 K": [-0.23, -0.11, 0.03, 0.25], "900 K": [-0.4, -0.22, -0.03, 0.22]}, "conductivity_mass_in_electron_masses": {"300 K": [1.0, 1.0, 1.1, 1.7], "600 K": [1.2, 1.2, 1.3, 1.9], "900 K": [1.4, 1.4, 1.5, 2.1]}, "seebeck_mass_in_electron_masses": {"300 K": [1.0, 1.0, 1.0, 1.1], "600 K": [1.1, 1.1, 1.1, 1.1], "900 K": [1.1, 1.1, 1.1, 1.2]}, "highest_power_factor_over_relaxation_time_1e10_W_per_m_K2_s": {"300 K": 4.1, "600 K": 10, "900 K": 16}, "doping_at_that_power_factor_per_cm3": {"300 K": 9e+19, "600 K": 2e+20, "900 K": 4e+20}, "seebeck_coefficient_at_that_power_factor_microvolt_per_K": {"300 K": 136, "600 K": 148, "900 K": 161}, "gap_of_these_bands_eV": 3.0}, "structure": {"cell": {"a": 5.935, "c": 6.988}, "sites": [["Ba", "1a", 0, 0, 0], ["Ba", "2d", "1/3", "2/3", 0.357], ["Ca", "1b", 0, 0, 0.5], ["Ge", "2d", "1/3", "2/3", 0.8306], ["O", "6i", 0.1782, 0.8218, 0.6976]], "relaxed_in": "r²SCAN", "starting_structure": "a guess, made by putting other elements into another crystal's structure, and relaxing or resizing it with learned potentials"}, "ground_state": {"method": "r²SCAN", "program": "dft", "energy_above_hull_meV_per_atom": 0, "magnetic_order": "none"}, "notes_on_the_results": {"notes": ["The bands are r²SCAN's, corrected by a fit to HSE06's own levels at 42 k-points. Near the edges the fit misses a point that is left out of it by about 1 meV, on average.", "The bands have a gap of 3.00 eV, against a gap of 2.49 eV in r²SCAN with spin–orbit coupling.", "Within 0.3 eV of their top, the valence bands have maxima at Γ (one valley)."]}, "run_times": {"this_property": ["r²SCAN+SOC single point with band energies, 5 runs (12 atoms, 4×4×4 k-mesh): from 7 s (bands at 6 k-points) to 27 s (bands at 106 k-points) on 16 vCPUs (Intel Xeon), summing to 67 s.", "Gaussian-process model of a hybrid's correction to the bands, 3 runs: 1 to 2 s each on 4 vCPUs (Intel Xeon), summing to 4 s.", "HSE06+SOC single point with band energies, 2 runs (12 atoms, 18 k-points, light settings): 2.5 min (bands at 20 k-points) and 3.0 min (bands at 16 k-points) on 16 vCPUs (Intel Xeon).", "BoltzTraP2, band interpolation and Boltzmann transport (12 atoms, 4 bands, 139 irreducible k-points): 5 s on 4 vCPUs (Intel Xeon).", "BoltzTraP2, band interpolation and search for valleys (12 atoms, 4 bands, 139 irreducible k-points): 4 s on 4 vCPUs (Intel Xeon).", "Together these used 1.8 vCPU-hours."]}}